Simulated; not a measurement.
{"formula": "Bi2(SO4)3", "space_group": "C2/c", "property": "Seebeck coefficient against doping and temperature", "of": {"carriers": "electrons"}, "method": {"name": "Boltzmann equation at a constant relaxation time, on r²SCAN's bands with spin–orbit coupling", "program": "The DFT code and BoltzTraP2 26.3.1", "known_error": "In our only tests with gaps over 1 eV in r²SCAN, on three oxides and TiCoSb, whose gaps reach 2.2 eV, it fell short of all 14 measured coefficients, typically by a third. Our checks add no k-points between the lines that a note describes, so a value can occasionally be off by several times what they show, above all where many bands cross near an edge, as in a supercell."}, "notes": ["Each mass is that of one parabolic band with as many electrons and the same conductivity or Seebeck coefficient.", "The values without an axis are for grains of all orientations side by side. In so low a symmetry the axes are the conductivity's principal ones, which are found anew at each doping and temperature.", "While one sign of carrier conducts, the coefficient depends on how the relaxation time changes with energy, and not on its length. The second set of values has scattering in proportion to the density of states, which in doped crystals missed measurements by more, nearly always falling short, and sometimes had the wrong sign.", "Doping only moves the Fermi level in the static crystal's bands, which is crude at 10²¹ per cm³. Phonon drag and polarons are left out, and whether the crystal can be so doped or so heated isn't calculated.", "The remaining notes are on the crystal's structure and ground state.", "With spin–orbit coupling a gap in r²SCAN is usually too narrow, so it needn't be nearer the real one than the gap without."], "caution": "Some of these results are doubtful; see the notes after them.", "structure": {"cell": {"a": 17.425, "b": 6.807, "c": 8.354, "beta": 101.54}, "sites": [["Bi", "8f", 0.1498, 0.1051, 0.0526], ["S", "4e", 0, 0.9294, 0.25], ["S", "8f", 0.189, 0.4088, 0.6937], ["O", "8f", 0.0214, 0.1907, 0.8993], ["O", "8f", 0.0694, 0.0558, 0.2439], ["O", "8f", 0.1424, 0.409, 0.1659], ["O", "8f", 0.1516, 0.2544, 0.5847], ["O", "8f", 0.1982, 0.3521, 0.8697], ["O", "8f", 0.2286, 0.056, 0.3262]], "relaxed_in": "r²SCAN", "starting_structure": "a calculated one from the Materials Project"}, "values": {"net_doping_per_cm3": [1e+18, 1e+19, 1e+20, 1e+21], "seebeck_coefficient_microvolt_per_K": {"300 K": [-708, -510, -312, -119], "600 K": [-772, -573, -375, -180], "900 K": [-804, -606, -407, -209]}, "seebeck_coefficient_with_scattering_by_density_of_states_microvolt_per_K": {"300 K": [-701, -502, -305, -116], "600 K": [-759, -561, -362, -165], "900 K": [-794, -596, -398, -200]}, "seebeck_coefficient_by_axis_microvolt_per_K": {"best conducting": {"300 K": [-713, -515, -317, -121], "600 K": [-775, -577, -379, -184], "900 K": [-810, -612, -414, -217]}, "second": {"300 K": [-694, -495, -297, -104], "600 K": [-756, -558, -359, -164], "900 K": [-788, -590, -391, -193]}, "third": {"300 K": [-733, -534, -337, -152], "600 K": [-793, -594, -396, -196], "900 K": [-810, -611, -412, -210]}}, "conductivity_over_relaxation_time_1e18_per_ohm_m_s": {"300 K": [0.004, 0.04, 0.39, 3.4], "600 K": [0.0031, 0.031, 0.31, 2.8], "900 K": [0.0026, 0.026, 0.26, 2.4]}, "conductivity_over_relaxation_time_by_axis_1e18_per_ohm_m_s": {"best conducting": {"300 K": [0.0067, 0.067, 0.67, 6.0], "600 K": [0.0054, 0.054, 0.53, 5.0], "900 K": [0.0046, 0.046, 0.45, 4.3]}, "second": {"300 K": [0.0042, 0.041, 0.41, 3.2], "600 K": [0.0029, 0.029, 0.28, 2.5], "900 K": [0.0022, 0.022, 0.22, 2.0]}, "third": {"300 K": [0.0011, 0.011, 0.11, 1.1], "600 K": [0.0011, 0.011, 0.11, 1.1], "900 K": [0.00095, 0.0095, 0.095, 0.92]}}, "fermi_level_above_the_conduction_band_bottom_eV": {"300 K": [-0.16, -0.1, -0.04, 0.04], "600 K": [-0.37, -0.25, -0.13, 0.01], "900 K": [-0.59, -0.41, -0.23, -0.04]}, "conductivity_mass_in_electron_masses": {"300 K": [7.0, 7.0, 7.1, 8.2], "600 K": [9.1, 9.1, 9.1, 9.9], "900 K": [11, 11, 11, 12]}, "seebeck_mass_in_electron_masses": {"300 K": [5.3, 5.3, 5.2, 4.5], "600 K": [4.3, 4.3, 4.3, 4.0], "900 K": [3.7, 3.7, 3.7, 3.5]}, "highest_power_factor_over_relaxation_time_1e10_W_per_m_K2_s": {"300 K": 5.7, "600 K": 9.1, "900 K": 10}, "doping_at_that_power_factor_per_cm3": {"300 K": 5e+20, "600 K": 1e+21, "900 K": 1e+21}, "seebeck_coefficient_at_that_power_factor_microvolt_per_K": {"300 K": -181, "600 K": -180, "900 K": -209}, "gap_of_these_bands_eV": 3.9}, "ground_state": {"method": "r²SCAN", "program": "dft", "energy_above_hull_meV_per_atom": 0, "magnetic_order": "none"}, "notes_on_the_results": {"notes": ["The electrons are so heavy that they may hop rather than move in bands, which the calculation assumes.", "The bands have a gap of 3.90 eV, against a gap of 5.03 eV without spin–orbit coupling.", "Within 0.3 eV of their bottom, the conduction bands have minima at the zone-boundary point k = (0.5, 0.5, 0) (one valley), at the zone-boundary point k = (0.5, 0.5, 0) (one valley, 0.14 eV higher), at a point near k = (0, 0.33, 0.5) (2 valleys, 0.14 eV higher), at a point near k = (0.12, 0.45, −0.06) (one valley, 0.19 eV higher) and further off at other points. Here k is in the reciprocal axes of the conventional cell. Valleys with a barrier of under 15 meV between them count as one. Where two bands cross, the interpolation can make the crossing look like a valley.", "The sums count the calculated bands' states within 1.2 eV of the band edges, with BoltzTraP2's limit on the Fermi function's argument (fd._FD_XMAX) set to 60. For the second set, our script finds the mean squared velocity at each energy in bins of 0.005 meV, on up to eight randomly shifted k-meshes.", "BoltzTraP2 interpolated the bands from 828 k-points that symmetry leaves distinct, and misses further points near the edges by about 1 meV. The crystal's lattice planes lie up to 8.5 Å apart, so each k-point near a band edge was put on a line of 16 across the zone, at right angles to those planes. As a check, the sums were repeated with lines of half as many, and with a Fourier series that is smoother from one line to the next, each time with other random shifts. That changes the given tables of Seebeck coefficients and conductivities by 1% or less, with a coefficient's size taken as at least 86 μV/K and at most 500.", "The highest power factor is sought among the dopings of 10¹⁷ to 10²¹ per cm³ that give the coefficient the carriers' own sign, and leave the Fermi level within 0.5 eV of the gap. At 600 and 900 K it is still rising at one of those limits.", "The remaining notes are on the crystal's structure and ground state.", "Learned potentials relaxed some other structures of this formula and put them higher, and DFT didn't calculate them, so one may still be lower.", "Without spin–orbit coupling, a wide gap in r²SCAN of an oxide of Bi is typically within about 10% of the measured edge of absorption."]}, "run_times": {"this_property": ["r²SCAN+SOC single point with band energies, 7 runs (34 atoms, 30 k-points): from 55 s (bands at 31 k-points) to 4.2 min (bands at 140 k-points) on 16 vCPUs, summing to 18 min.", "BoltzTraP2, band interpolation and Boltzmann transport, 3 runs (34 atoms, 22 bands): from 13 s (828 irreducible k-points) to 15 s (424 irreducible k-points) on 4 vCPUs (AMD EPYC), summing to 43 s.", "BoltzTraP2, band interpolation and search for valleys (34 atoms, 22 bands, 136 irreducible k-points): 2 s on 4 vCPUs (AMD EPYC).", "Together these used 4.9 vCPU-hours."]}}